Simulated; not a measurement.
{"property": "segregation of a dopant, solute or vacancy to a planar fault", "host": "Ru", "host_structure": "fcc", "fault": "intrinsic stacking fault on (1 1 1)", "guest": "Sn on a site of Ru", "series": ["Guests on sites of Ru at the intrinsic stacking fault on (1 1 1) in fcc Ru"], "definition": "A segregation energy is that of the cell with the guest at a site, less that with it at the reference, 12.0 Å from the fault's middle. A negative one means that the fault binds the guest.", "method": "r²SCAN in VASP 6.6.1, with plane waves and PAW, in a fixed periodic cell of 132 sites, in which the faults lie 24 Å apart and the guest 9.3 Å from its images. The learned potential PET-MAD, which knows no charge, relaxed 15 starts, with the guest or its neighbours pushed off each site. r²SCAN relaxed every atom, from each ideal site, with no shake to break a start's symmetry. It took the PAW files Ru and Sn_d, and our own optimiser moved the atoms. Any Bader charges are critic2's, on VASP's grid, and any moments are within the PAW spheres. The plane waves had a cutoff of 350 eV, with Gaussian smearing of 0.2 eV, and energies are taken to zero width. It was relaxed on 4×4×1 k-points, and its energy is on 7×7×2. Each final structure was run with and without spin, on the coarser mesh, and the lower state kept. PBEsol and RPBE repeated the main sites as single points on r²SCAN's structures, at 350 and 350 eV. The structures were scaled by 0.993 for PBEsol and 1.009 for RPBE, which brings the pure host to that functional's own volume. There is no spin–orbit coupling, and no vibration or temperature. Neighbours are listed out to 3.27 Å, or to 1.22 times the nearest one's distance if that is more. The clean fault's and the perfect crystal's values are from smaller cells, with their own meshes and cutoffs.", "known_errors": "No segregation energy has been checked directly. The changes that they imply in an intrinsic fault's energy missed their check against four measured alloys of Cu and Ag, with 5 to 10% of solute: all fell, as measured, but the median error was 75% (8 mJ/m²), and the three of Cu fell too far. Wider or longer cells, or denser k-meshes, moved the energies of ten substitutional solutes in nonmagnetic elemental metals by 0.005 eV (5%) on average, and at most by 0.02. Larger cells weren't tried in compounds. A search with three times the starts and no symmetry changed one of 13 cases drawn at random, none of them an interstitial, by over 0.01 eV. That was Ni in TiN, by 0.06, which can leave its site in several directions. A metal's expansion is an estimate, corrected by the finer mesh's stress and a guessed stiffness, and can differ by 0.05 Å from its relaxed structure's. Any checks and tests that are quoted were made in another program, our DFT code, on like cells. On six nonmagnetic solutes in metals, the two programs' segregation energies differed on average by 0.005 eV (6%) in r²SCAN, and 0.006 (9%) in PBEsol and RPBE.", "doubts": ["Some of these results are doubtful; see the notes after them."], "segregation_energy_on_the_site_nearest_the_fault's_middle_eV": {"r2SCAN": 0.775, "PBEsol": 0.752, "RPBE": 0.734}, "agreement": "The methods agree on the sign. They span 0.041, or 5% of their mean size.", "lowest_site_near_the_fault": {"height_ang": -5.43, "segregation_energy_eV": {"r2SCAN": -0.073, "PBEsol": -0.075, "RPBE": -0.069}}, "sites": [{"height_ang": -1.05, "segregation_energy_eV": {"r2SCAN": 0.775, "PBEsol": 0.752, "RPBE": 0.734}, "r2SCAN": {"without_the_guest": {"stacking": "hexagonal", "neighbours_ang": "3 Ru at 2.614, 3 Ru at 2.658, 6 Ru at 2.677"}, "neighbours_ang": "6 Ru at 2.726, 3 Ru at 2.731, 3 Ru at 2.742", "move_off_the_site_ang": 0.07, "bader_charge_e": 0.6, "segregation_on_the_coarser_mesh_eV": 0.85}}, {"height_ang": -3.22, "segregation_energy_eV": {"r2SCAN": 0.221, "PBEsol": 0.211, "RPBE": 0.207}, "r2SCAN": {"without_the_guest": {"stacking": "cubic", "neighbours_ang": "3 Ru at 2.658, 6 Ru at 2.677, 3 Ru at 2.696"}, "neighbours_ang": "3 Ru at 2.749, 9 Ru at 2.767", "move_off_the_site_ang": 0.07, "bader_charge_e": 0.6, "segregation_on_the_coarser_mesh_eV": 0.316}}, {"height_ang": -5.43, "segregation_energy_eV": {"r2SCAN": -0.073, "PBEsol": -0.075, "RPBE": -0.069}, "r2SCAN": {"without_the_guest": {"stacking": "cubic", "neighbours_ang": "3 Ru at 2.666, 6 Ru at 2.677, 3 Ru at 2.696"}, "neighbours_ang": "6 Ru at 2.766, 3 Ru at 2.776, 3 Ru at 2.787", "move_off_the_site_ang": 0.01, "bader_charge_e": 0.6, "segregation_on_the_coarser_mesh_eV": -0.043}}, {"height_ang": -9.79, "segregation_energy_eV": {"r2SCAN": -0.05}, "r2SCAN": {"without_the_guest": {"stacking": "cubic", "neighbours_ang": "9 Ru at 2.676, 3 Ru at 2.682"}, "neighbours_ang": "6 Ru at 2.767, 6 Ru at 2.780", "move_off_the_site_ang": 0.0, "bader_charge_e": 0.6, "segregation_on_the_coarser_mesh_eV": -0.05}}, {"height_ang": -11.97, "role": "the reference", "stands_at_eV": 0.0, "r2SCAN": {"without_the_guest": {"stacking": "cubic", "neighbours_ang": "12 Ru at 2.676"}, "neighbours_ang": "6 Ru at 2.764, 6 Ru at 2.781", "move_off_the_site_ang": 0.0, "bader_charge_e": 0.6}}], "change_in_the_fault's_energy_for_each_percent_of_those_sites_mJ_per_m2": {"about": "It's an estimate for dilute guests spread at random, with no segregation. One part sums the energies on the 6 atomic planes of Ru nearest the fault, and is uncertain by about 7.7, from the reference alone. The other is from the fault's own stress, as each per cent changes the lattice by +0.168%, taken as alike along all axes.", "r2SCAN": 35.8, "its_parts": {"from_the_sites": 47.7, "from_the_lattice": -11.9}}, "relaxation_volume_at_the_reference_from_the_cell's_pressure_r2SCAN_ang3": 6.8, "clean_fault_r2SCAN": {"energy_mJ_per_m2": -605, "expansion_along_the_normal_ang": -0.1, "volume_for_each_site_ang3": 13.51}, "perfect_crystal_r2SCAN": {"space_group": "Fm-3m (225)", "unstrained_cell_to_which_the_indices_refer": {"a_ang": 3.786, "b_ang": 3.786, "c_ang": 3.786, "alpha": 90.0, "beta": 90.0, "gamma": 90.0}, "bulk_modulus_at_fixed_shape_and_sites_GPa": 333}, "structures_r2SCAN": {"about": "The atoms are those nearest the guest, in Å from it, with z along the fault's normal.", "cell_ang": [[8.031, -4.637, 0.0], [0.0, 9.273, 0.0], [0.0, 0.0, 23.945]], "at_a_height_of_-1.05_ang": ["Sn 0.000 0.000 0.000", "Ru 1.354 2.364 0.071", "Ru 2.725 -0.009 0.071", "Ru -1.370 -2.355 0.071", "Ru 1.370 -2.355 0.071", "Ru -2.725 -0.009 0.071", "Ru -1.354 2.364 0.071", "Ru 1.408 0.813 -2.194", "Ru 0.000 -1.625 -2.194", "Ru -1.408 0.813 -2.194", "Ru 1.357 0.783 2.250", "Ru 0.000 -1.567 2.250", "Ru -1.357 0.783 2.250", "Ru -2.673 -1.543 -2.086", "Ru 2.673 -1.543 -2.086", "Ru 0.000 3.086 -2.086", "Ru -2.676 -1.545 2.190", "Ru 2.676 -1.545 2.190", "Ru 0.000 3.091 2.190", "Ru 0.000 0.000 4.323", "Ru -1.332 -0.769 -4.309", "Ru 0.000 1.538 -4.309", "Ru 1.332 -0.769 -4.309", "Ru 2.686 3.080 -2.100", "Ru 4.010 0.786 -2.100", "Ru -1.324 -3.866 -2.100", "Ru 1.324 -3.866 -2.100", "Ru -4.010 0.786 -2.100", "Ru -2.686 3.080 -2.100", "Ru 4.013 2.317 0.078"], "at_the_reference": ["Sn 0.000 0.000 0.000", "Ru 1.382 2.394 0.000", "Ru 2.764 0.000 0.000", "Ru -1.382 -2.394 0.000", "Ru 1.382 -2.394 0.000", "Ru -2.764 0.000 0.000", "Ru -1.382 2.394 0.000", "Ru 1.392 0.803 -2.270", "Ru -1.392 -0.803 2.270", "Ru 1.392 -0.803 2.270", "Ru 0.000 -1.607 -2.270", "Ru 0.000 1.607 2.270", "Ru -1.392 0.803 -2.270", "Ru 2.660 1.536 2.173", "Ru -2.660 -1.536 -2.173", "Ru 0.000 -3.071 2.173", "Ru 2.660 -1.536 -2.173", "Ru -2.660 1.536 2.173", "Ru 0.000 3.071 -2.173", "Ru -4.004 -0.783 2.195", "Ru 2.680 3.076 -2.195", "Ru -2.680 -3.076 2.195", "Ru 4.004 0.783 -2.195", "Ru -1.324 -3.859 -2.195", "Ru 2.680 -3.076 2.195", "Ru 1.324 -3.859 -2.195", "Ru 4.004 -0.783 2.195", "Ru -4.004 0.783 -2.195", "Ru -1.324 3.859 2.195", "Ru -2.680 3.076 -2.195"]}, "notes_on_the_results": {"doubts": ["The two farthest sites differ by 0.050 eV, or 6% of the largest energy near the fault, so the reference is that uncertain."]}, "run_times": ["r²SCAN relaxation of the perfect crystal, in VASP (1 atoms): 294 s on 16 vCPUs (AMD EPYC).", "r²SCAN relaxation of a fault, with single points of it and of the perfect crystal, in VASP (11 atoms): 1,839 s on 32 vCPUs (AMD EPYC).", "a search of a guest's sites and forms on the learned potential PET-MAD (132 atoms): 96 s on 16 vCPUs (AMD EPYC).", "r²SCAN runs of the wide cell without a guest, in VASP, 2 runs (132 atoms): 4,252 to 8,462 s each on 32 vCPUs (AMD EPYC).", "r²SCAN relaxation and single point of a guest at one site, in VASP, 5 runs (132 atoms): 5,012 to 7,454 s each on 32 vCPUs (AMD EPYC, Intel Xeon).", "PBEsol search for the perfect crystal's volume, in VASP (1 atoms): 49 s on 16 vCPUs (AMD EPYC).", "PBEsol single points on r²SCAN's structures, in VASP, 4 runs (132 atoms): 1,711 to 3,573 s each on 32 vCPUs (AMD EPYC, Intel Xeon).", "RPBE search for the perfect crystal's volume, in VASP (1 atoms): 65 s on 16 vCPUs (AMD EPYC).", "RPBE single points on r²SCAN's structures, in VASP, 4 runs (132 atoms): 2,481 to 3,929 s each on 32 vCPUs (AMD EPYC)."]}